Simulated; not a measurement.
{"fragment": "SiH2I", "formula": "SiH2I", "covered_by": "I*, 8 in the cell, or 5.2 a nm²", "face": "NbSi₂(10-12)", "about": "Part of a network of reactions for the thermal atomic layer deposition of NbSi2 on itself. The slab was cut from the crystal at rev-vdW-DF2's lattice (a = 4.810, c = 6.607 Å), and is 7.6 Å thick, with its lowest 52% of atoms held and Si outermost. In rev-vdW-DF2 it had the lowest surface energy, by only 1 to 3%, of 24 endings of 6 low-index faces that aren't polar, each in its smallest cell, at chemical potentials midway between those of the film's equilibria with its two neighbouring solids. In rev-vdW-DF2's tests of this slab with Cl, CO and an adatom, a finer k-mesh than the energies' moved an energy of adsorption by up to 0.006 eV (0.5%), a wider cell (where the site was the same) by 0.01 eV (1.0%), and more held layers by 0.03 eV (2.5%), where the percentages are of those energies' mean size.", "method": "Plane-wave PAW DFT in our DFT code. rev-vdW-DF2 made the structures and vibrations, from starts that learned potentials proposed, and r²SCAN+rVV10, optB88-vdW and RPBE are single points on those structures. optB88-vdW is close kin to rev-vdW-DF2, so their agreement shows little. RPBE has no dispersion, so it binds large fragments too weakly, to the slab and to each other. A star marks what is adsorbed. Energies are electronic, with no zero-point energy unless they say so. PET-MAD ran with D3 dispersion. The slab is Nb27Si60, with its lowest 45 atoms held, in a cell of 1.53 nm² by 25 Å, with a dipole correction. Its k-mesh is 2×2 shifted for structures and 3×3 shifted for energies, which are extrapolated from a Gaussian smearing of 0.2 eV. Each energy had a search for lower electronic states. rev-vdW-DF2's also tested for a magnet, and the other methods have spin only where it found one. In a bond or a structure the slab's atoms are marked (s) and the layer's (l), and z is from the slab's highest atom under the layer alone. Atoms count as bonded within 1.22 times the sum of their covalent radii plus 0.1 Å, and hollows of different stacking aren't told apart. Wavenumbers are with the slab held still, so by the reduced mass the stretch of a bond to one of its atoms is too low, by up to about half where that atom is much the lighter. The layer is held still too, so the stretch of a heavy atom's bond to one of its light atoms can be several times too low. The layer's copies are spectators, and whatever the equation names is added to them. Every structure has that same count, which stay whole on the slab but are arranged anew, and its energy is taken against the layer alone, as its own search arranged it, which needn't be the lowest way. What is added can squeeze the spectators into the rest of a small cell, which can cost more than on a wide face at this coverage. Only a metal atom that is added, bare or in a complex, may bond to spectators, and not if one of its ligands is their like. Any other bond to one counts as another species, and so as another step. Whether such a layer would form, or last at a process's temperature, isn't tested here.", "the_layer_alone_in_rev-vdW-DF2": {"copies_by_their_bonds": {"I to 1 Nb and 1 Si": 6, "I to 1 Si": 2}}, "known_errors": ["Against 9 binding energies of H, O and small molecules on Ru, Rh and Ir, derived from measurements, the mean absolute error was 0.33 eV (29% of the mean size) in rev-vdW-DF2, 0.49 (43%) in r²SCAN+rVV10, 0.33 (29%) in optB88-vdW and 0.29 (25%) in RPBE. In rev-vdW-DF2, all of them were too strong. RPBE's error is mostly that of NH₃ and two alkanes, which it binds too weakly or not at all. In rev-vdW-DF2, 7 differences between them of over 0.2 eV (0.61 on average) were 25% off, and 100% had the right sign. So rev-vdW-DF2 missed our pass mark (0.2 eV and 25%, with differences under 50% off and 85% right in sign). Trends between faces are barely tested. No measured case had a halogen, a precursor or a large ligand, or was on Mo or a compound.", "That check is of clean faces. Among spectators only two values were checked, water's binding among O on Ru and CO's barrier to burning among O on Rh (with 0.44 of a layer, against the measured 0.5), and the mean absolute error was 0.18 eV (20% of the mean size) in rev-vdW-DF2, 0.33 (37%) in r²SCAN+rVV10, 0.18 (21%) in optB88-vdW and 0.27 (30%) in RPBE. These are too few for a pass.", "A lower arrangement may exist. A fragment that is no step's reactant has seldom had such a start.", "Of 161 random states and tops on covered faces, a search twice as long from another seed found one lower by over 0.1 eV for 29 (18%), by 1.12 eV at most, and only a higher one for 25. It found one for 1 of the 2 that had none.", "In 14 random cases with no spin in the narrower cells, VASP's r²SCAN+rVV10 gave the saddles' heights over their two ends within 0.008 eV of this program's on average (1.0% of their mean size), and 0.04 eV at worst."], "search": "The learned potential PET-MAD relaxed 118 starts, and then 64 changes to the lowest. One more had DFT's state on the clean face, held while the spectators settled. Some were set aside, as it bonded to a spectator (16 starts); it broke up (7 starts); a spectator rose out of contact with the slab (3 starts). Another learned potential relaxed the lowest again. DFT relaxed 6 of the proposed structures.", "reaction": "SiH4(g) + HI(g) → SiH2I* + 1.5 H2(g)", "its_energy_eV": {"covered": {"rev-vdW-DF2": -1.4, "r²SCAN+rVV10": -1.46, "optB88-vdW": -1.49, "RPBE": -0.55, "range": "0.94 eV, 77% of their mean size (0.09 eV without RPBE)", "signs": "agree"}, "clean": {"rev-vdW-DF2": -2.04, "r²SCAN+rVV10": -2.06, "optB88-vdW": -1.86, "RPBE": -1.18}}, "rise_from_the_clean_face_eV": {"rev-vdW-DF2": 0.64, "r²SCAN+rVV10": 0.6, "optB88-vdW": 0.37, "RPBE": 0.63, "range": "0.27 eV, 48% of their mean size (0.27 eV without RPBE)", "signs": "agree"}, "in_rev-vdW-DF2": {"bonded": "Si to 1 Si", "bonded_on_the_clean_face": "Si to 2 Nb and 2 Si; H to 1 Nb; I to 1 Nb and 1 Si", "bonds_to_the_slab_Å": {"Si1–Si(s)": [2.36]}, "own_bonds_Å": {"Si1–H2": 1.5, "Si1–H3": 1.49, "Si1–I4": 2.48}, "bader_charge_e": -0.09, "bader_charges_e": {"Si1": 1.71, "H2": -0.63, "H3": -0.64, "I4": -0.53}, "work_function_eV": {"the_layer_alone": 4.75, "with_it": 4.92}, "wavenumbers_cm-1": "25 29 57 121 265 342 406 605 693 871 2125 2147", "to_the_nearest_spectators_Å": ["H3–I(l) 3.13", "H2–I(l) 3.18", "Si1–I(l) 3.84"], "structure_Å": "Si1 0.00 0.00 2.13; H2 -1.26 -0.76 2.39; H3 1.16 -0.93 2.29; I4 0.24 1.69 3.93; Si(s) -0.12 0.98 -0.01; I(l) 4.11 -0.43 1.40; I(l) -3.03 -3.40 2.42; I(l) -3.23 2.05 1.83"}, "doubts": ["Some of these results are doubtful; see the notes after them."], "notes_on_the_results": {"doubts": ["SiH2I*, with the layer, moves an atom of the slab by about 0.77 Å, so it doesn't simply lie on the face as that was cut.", "In rev-vdW-DF2 1 of 6 starts of SiH2I* didn't stay as they were. The lowest of those became SiH2* + I*, 0.88 eV above the given state, which may be short-lived.", "SiH2I* on the clean face is 0.26 eV higher in rev-vdW-DF2 in the lowest pose found with no bond past the usual limit."]}, "run_times": ["a search for a fragment's layers with the learned potential PET-MAD (103 atoms): 1,825 s on 16 vCPUs (AMD EPYC).", "anneals by molecular dynamics, and relaxations with a learned potential, and not DFT (95 atoms): 102 s on one shared H100.", "relaxations with a learned potential, and not DFT, 2 runs (95 to 99 atoms): 1 to 2 s each on one shared H100.", "rev-vdW-DF2 relaxation of a slab in our DFT code, 11 runs (95 to 99 atoms): 79 to 260 s each on 16 vCPUs (AMD EPYC, Intel Xeon).", "rev-vdW-DF2 single point on a slab in our DFT code, with a search for lower electronic states, 4 runs (95 to 99 atoms): 25 to 511 s each on 16 vCPUs (AMD EPYC, Intel Xeon).", "a search for a fragment's poses with the learned potential PET-MAD (91 atoms): 212 s on 16 vCPUs (AMD EPYC).", "a search for a fragment's poses among spectators with the learned potential PET-MAD (99 atoms): 680 s on 16 vCPUs (Intel Xeon).", "a search for spectators' places around a held fragment with the learned potential PET-MAD (99 atoms): 194 s on 16 vCPUs (Intel Xeon).", "r²SCAN+rVV10 single point on a slab in our DFT code, with a search for lower electronic states, 2 runs (95 to 99 atoms): 170 to 521 s each on 16 vCPUs (AMD EPYC, Intel Xeon).", "optB88-vdW single point on a slab in our DFT code, with a search for lower electronic states, 2 runs (95 to 99 atoms): 76 to 126 s each on 16 vCPUs (AMD EPYC, Intel Xeon).", "RPBE single point on a slab in our DFT code, with a search for lower electronic states, 2 runs (95 to 99 atoms): 39 to 53 s each on 16 vCPUs (AMD EPYC).", "rev-vdW-DF2 force constants of an adsorbate by finite differences in our DFT code (99 atoms): 271 s on 16 vCPUs (AMD EPYC)."]}